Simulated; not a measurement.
{"formula": "Rb2RuCl2F4", "space_group": "C2/m", "property": "refractive index and optical absorption", "method": {"name": "r²SCAN+rVV10 by independent particles, moved to HSE06's gap, without excitons, local fields, phonons or spin–orbit coupling", "program": "dft", "known_error": "We have no test on magnets, and in our tests on 54 other crystals with direct gaps over 1.2 eV, it missed the refractive index measured below the gap by 3% on average."}, "notes": ["The onsets share the error of HSE06's gap. In our one test on a magnet of a 4d or 5d metal HSE06's gap was about 2 eV wider than the measured one, and in 44 magnetic insulators of 3d metals it missed by 0.7 eV on average.", "The remaining notes are on the crystal's structure and ground state.", "Without a U, the gap in r²SCAN+rVV10 of a compound with moments on an open d shell can be several times too narrow.", "r²SCAN+rVV10 can choose the wrong magnetic order, or give one to a crystal that really has none."], "caution": "Some of these results are doubtful; see the notes after them.", "values": {"refractive_index_at_long_wavelengths": 1.7, "electronic_permittivity": 2.89, "refractive_index_at_589_nm": 1.76, "refractive_index_at_589_nm_by_polarisation": {"nearly perpendicular to the ab plane": 1.65, "at 8° from a": 1.7, "nearly perpendicular to the ac plane": 1.91}, "birefringence_at_long_wavelengths": 0.207, "birefringence_at_589_nm": 0.257, "abbe_number": null, "onset_of_direct_absorption_at_1_per_μm_eV": 2.24, "onset_above_band_gap_eV": 0.08, "onset_of_direct_absorption_at_10_per_μm_eV": 4.41, "direct_absorption_at_589_nm_per_μm": 0, "efficiency_of_an_ideal_solar_cell_0.5_μm_thick_by_direct_absorption_percent": 6.1}, "structure": {"cell": {"a": 9.093, "b": 8.286, "c": 6.639, "beta": 133.12}, "sites": [["Rb", "4g", 0, 0.2486, 0], ["Ru", "2c", 0, 0, 0.5], ["Cl", "4h", 0, 0.2818, 0.5], ["F", "4i", 0.1663, 0, 0.4238], ["F", "4i", 0.2339, 0, 0.8974]], "relaxed_in": "r²SCAN+rVV10", "starting_structure": "a calculated one, made by putting other elements into a structure from the Materials Project or the Crystallography Open Database and relaxing it with the learned potential PET-OMat"}, "ground_state": {"method": "r²SCAN+rVV10", "program": "dft", "energy_above_hull_meV_per_atom": 25, "magnetic_order": "antiferromagnetic", "kind_of_order_is_decided_in_this_method": false}, "notes_on_the_results": {"notes": ["Every transition is moved up by 1.59 eV, which makes the least direct gap 2.24 eV, as in HSE06. The band gap in HSE06 is 2.16 eV, and without phonons nothing is absorbed between the two.", "The transition across r²SCAN+rVV10's least direct gap is forbidden or nearly so: its Kane energy 2|p|²/m is under 0.01 eV. No transition at that point up to 3.0 eV higher has a mean Kane energy of 1 eV.", "Some polarisation reaches 1 per μm at 2.24 eV, and each has done so by 2.98 eV. But they don't all reach it at once until 4.47 eV.", "Up to 9 eV, the mean ε₂, smoothed by 0.1 eV, has 6 peaks, of which the lowest in energy and the most prominent are 0.21 at 3.6 eV, 1.6 at 4.6 eV, 4.7 at 6.1 eV and 2.8 at 6.9 eV.", "The mean index rises by 0.0010 from 656 to 486 nm, for an Abbe number of 749.9, which doesn't count, since the crystal absorbs at or near those wavelengths.", "Sunlight (AM1.5G) offers 11.3 mA/cm² above the band gap of 2.16 eV, of which a film 500 nm thick on a mirror, with no reflection at its front, absorbs 3.6 by direct transitions. With only the radiative loss of a perfect absorber with that gap, a film's efficiency would be 6.1%. That is as uncertain as the absorption near the edge.", "The shift exceeds the gap that it corrects, so the strength of the absorption near the edge is uncertain. Where that absorption is strong, the index is uncertain too, even at long wavelengths. In a magnet one shift for all transitions is crude, and those within an ion's own shell, which colour many such crystals, are missing.", "The remaining notes are on the crystal's structure and ground state.", "The crystal's relaxation began in space group I4/m with 9 atoms in the primitive cell, and didn't keep that symmetry.", "The magnetic order is undecided, since the lowest states are too close to rank with confidence.", "The ground state leaves out spin–orbit coupling, which is strong on Ru, and can change or remove the moments, and with them the order and any gap."]}, "run_times": {"this_property": ["HSE06 single point with band energies (18 atoms, 24 k-points, bands at 5 k-points, spin-polarised): 37 s on 16 vCPUs (AMD EPYC).", "r²SCAN+rVV10 single point with independent-particle optics (18 atoms, 108 k-points, 156 bands, k·p interpolation between the k-points, spin-polarised): 63 s on 16 vCPUs (AMD EPYC).", "r²SCAN+rVV10 single point with independent-particle optics (18 atoms, 108 k-points, 1 k-point for the optics, 36 empty bands, spin-polarised): 84 s on 16 vCPUs (Intel Xeon).", "Together these used 49 vCPU-minutes."]}}